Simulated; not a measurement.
{"formula": "La3AuSnS7", "space_group": "P6_3", "property": "large polarons", "method": {"name": "r²SCAN, by Fröhlich's model and Feynman's solution of it, from the band masses, the Born charges and the vibrations at Γ", "program": "dft", "known_error": "In our tests on six simple semiconductors and halides, the electrons' coupling lay within 20% of the value that follows from measurements in five (listed by Devreese, arXiv:cond-mat/0004497) and was half of it in CuCl (whose measured phonon we took from memory), and holes, edges of d or f bands and compounds of Pb, Bi or Po weren't tested."}, "notes": ["Spin–orbit coupling is left out. Where an edge is made of the levels of Au or Sn, other than s levels, it can change that carrier's mass severalfold, and the other values change with the mass.", "Masses are in electron masses, at the polar phonons' energy from each band edge, and α is the Fröhlich coupling. The model leaves out short-range forces, which can trap a carrier whatever its α.", "Here k is in the reciprocal vectors of the cell that is given.", "The remaining notes are on the crystal's structure and ground state.", "The gap in r²SCAN is typically 20 to 30% too narrow, by our tests."], "values": {"electron_frohlich_coupling": null, "electron_polaron_binding_meV": null, "electron_polaron_mass_m_e": null, "hole_frohlich_coupling": 1.98, "hole_polaron_binding_meV": 59, "hole_polaron_mass_m_e": 1.6, "mean_longitudinal_polar_phonon_meV": 29}, "structure": {"cell": {"a": 10.453, "c": 6.091}, "sites": [["La", "6c", 0.1312, 0.3579, 0], ["Au", "2a", 0, 0, 0.0366], ["Sn", "2b", "1/3", "2/3", 0.4216], ["S", "2b", "1/3", "2/3", 0.8089], ["S", "6c", 0.0947, 0.5776, 0.2548], ["S", "6c", 0.0996, 0.2656, 0.523]], "relaxed_in": "r²SCAN", "starting_structure": "a guess, made by putting other elements into another crystal's structure, and relaxing or resizing it with learned potentials"}, "ground_state": {"method": "r²SCAN", "program": "dft", "energy_above_hull_meV_per_atom": 0, "magnetic_order": "none"}, "notes_on_the_results": {"notes": ["ε∞ is 7.06 and ε₀ is 16.7, and 1/ε∞ − 1/ε₀, as a mean over directions, is 0.0815. The longitudinal polar modes that screen most lie between 21 and 44 meV.", "Electrons, at a point near k = (0, 0, 0.33): the conductivity mass is 1.2, and α uses ⟨√m⟩² = 1.3. Summed over the polar modes, α is 2.02, and with a mean phonon of 30 meV the length √(ħ/2mω) is 9.9 Å. The polaron is bound by 61.8 meV, and its mass is 1.9. None of these numbers for the electrons counts as a value, since in r²SCAN another valley at K, or a flat stretch of the band, lies within 0.05 eV of their edge, and the model leaves that out.", "Holes, at a point near k = (0, 0, 0.29): the conductivity mass is 1.1, and α uses ⟨√m⟩² = 1.2. Summed over the polar modes, α is 1.98, and with a mean phonon of 29 meV the length √(ħ/2mω) is 10.7 Å. The polaron is bound by 58.7 meV, and its mass is 1.6. With the band's anisotropy, the coupling is taken to add to the polaron's mass as α = 2.18 would in a round band. By direction and band, the masses run from about 0.77 to 3.0 or more, so one mass stands for them only roughly."]}, "run_times": {"this_property": ["r²SCAN DFPT Γ-point phonons, permittivity and Born charges with their ground state (24 atoms, 45 k-points, further k-points of its own for the field's response): 96 s on 16 vCPUs (AMD EPYC).", "r²SCAN single point with band energies, 4 runs (24 atoms, 36 k-points): from 14 s (bands at 19 k-points) to 46 s (bands at 63 k-points) on 16 vCPUs, summing to 1.9 min.", "r²SCAN single point with band energies (24 atoms, 36 k-points, bands at 1 k-point): 22 s on 4 vCPUs (AMD EPYC).", "Together these used 57 vCPU-minutes."]}}